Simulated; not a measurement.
{"material": "Si₀.₂₈₁₂₅Ge₀.₇₁₈₇₅/Si on Si₀.₂₅Ge₀.₇₅(110)", "family": "junctions of silicon, germanium and tin", "design": {"substrate": "Si0.25Ge0.75", "face": "110", "first": "Si0.28125Ge0.71875", "second": "Si"}, "junction": "Si₀.₂₈₁₂₅Ge₀.₇₁₈₇₅/Si on Si₀.₂₅Ge₀.₇₅(110)", "substrate": "Si0.25Ge0.75", "face": "110", "method": "VASP. Each layer is strained to the substrate's lattice and relaxed in r²SCAN+rVV10. Its band edges are HSE06's, plus the shift that spin–orbit coupling gives the valence edge in r²SCAN. A superlattice of the two, relaxed in r²SCAN, lines them up. An alloy's conduction edge is the centre of its lowest unfolded valley. Its valence edge comes from the centre of its cell's three top levels, split again by the standard three-band formula, with its parents' calculated splitting under this strain and the cell's own strength of spin–orbit coupling.", "check_against_measurements": {"summary": "Against 19 measured junctions on (001), the barrier for holes missed by 0.10 eV on average, which passed narrowly. Most were measured by only one laboratory each, 17 have pure silicon as one side, and only three differ in tin, by up to 10%. The four barriers for electrons all join silicon to alloys with at most 35% germanium, so those in germanium-rich or tin alloys are unchecked, as are junctions of germanium with its tin alloys, the (110) face and the gaps.", "properties": {"barrier for holes": {"bar": "met", "least_change_taken_as_resolved": "0.2 eV"}, "barrier for electrons": {"bar": "missed, with only four measured junctions against the six needed, though those were 0.05 eV off on average", "least_change_taken_as_resolved": "0.2 eV"}}}, "limits": "The atoms are at rest and the interfaces abrupt. Each layer is taken as coherent and uniform, whether or not it could be grown so. This method's gaps are mostly too small, by up to about 0.3 eV in cubic III–V compounds, 0.5 in cubic II–VI ones and 0.9 in ZnO, so it can close a narrow gap that is really open. Against the centre of the top levels in cells of 256 atoms, in r²SCAN without spin–orbit coupling, an alloy's valence edge was mostly within 0.04 eV, but up to 0.12 too low in alloys of very unlike anions, whose highest, partly localised level lay up to 0.18 above it. The small cell also mixes the valleys, so the conduction edge can lie 0.3 eV above the cell's lowest level, and is then uncertain by about 0.1.", "definition": "A barrier is the step in energy that a carrier meets in passing from the first layer into the second, as the mean of the superlattice's two interfaces. For electrons it is the second layer's conduction edge less the first's, and for holes the first layer's valence edge less the second's.", "barriers_eV": {"HSE06": {"electrons": -0.445, "holes": 0.336}, "HSE06 with spin–orbit coupling": {"electrons": -0.445, "holes": 0.406}}, "alignment_as_calculated": "of type II, with electrons in the second layer and holes in the first, whose edges lie 0.50 eV apart", "first_layer": {"material": "Si0.28125Ge0.71875", "cell": "one special quasirandom structure of 32 atoms", "unstrained_a_by_Vegards_law_A": 5.589, "mean_strain_in_plane_percent": 0.13, "strain_along_growth_axis_percent": -0.23, "mean_tensile_stress_in_plane_GPa": 0.5, "mean_bond_lengths_A": {"Ge–Ge": 2.443, "Si–Ge": 2.402, "Si–Si": 2.367}, "band_gap_eV": {"HSE06": 1.019, "HSE06 with spin–orbit coupling": 0.948}, "HSE06_valleys_above_conduction_edge_eV": {"Δ": [0.02, 0.01, 0.0], "X": [0.15, 0.11, 0.08], "L": [0.11, 0.12, 0.13, 0.14], "Γ": [0.75]}, "splitting_of_top_two_valence_bands_from_its_parents_under_this_strain_eV": 0.01, "small_cells_own_highest_level_above_the_valence_edge_eV": 0.012, "structure_before_relaxing": {"cell_A": [[7.914, 0.0, 0.0], [0.0, 11.192, 0.0], [0.0, 0.0, 7.898]], "symbols": ["Si", "Si", "Si", "Ge", "Ge", "Si", "Ge", "Ge", "Ge", "Si", "Ge", "Ge", "Ge", "Ge", "Ge", "Ge", "Ge", "Ge", "Ge", "Si", "Si", "Ge", "Ge", "Ge", "Ge", "Ge", "Ge", "Si", "Ge", "Ge", "Ge", "Si"], "positions_A": [[0.0, 0.0, 0.987], [0.0, 1.399, 2.962], [1.978, 2.798, 2.962], [1.978, 4.197, 0.987], [0.0, 0.0, 4.936], [0.0, 1.399, 6.911], [1.978, 2.798, 6.911], [1.978, 4.197, 4.936], [0.0, 5.596, 0.987], [0.0, 6.995, 2.962], [1.978, 8.394, 2.962], [1.978, 9.793, 0.987], [0.0, 5.596, 4.936], [0.0, 6.995, 6.911], [1.978, 8.394, 6.911], [1.978, 9.793, 4.936], [3.957, 0.0, 0.987], [3.957, 1.399, 2.962], [5.935, 2.798, 2.962], [5.935, 4.197, 0.987], [3.957, 0.0, 4.936], [3.957, 1.399, 6.911], [5.935, 2.798, 6.911], [5.935, 4.197, 4.936], [3.957, 5.596, 0.987], [3.957, 6.995, 2.962], [5.935, 8.394, 2.962], [5.935, 9.793, 0.987], [3.957, 5.596, 4.936], [3.957, 6.995, 6.911], [5.935, 8.394, 6.911], [5.935, 9.793, 4.936]]}, "structure_after_relaxing": {"cell_A": [[7.914, 0.0, 0.0], [0.0, 11.192, 0.0], [0.0, 0.0, 7.886]], "symbols": ["Si", "Si", "Si", "Ge", "Ge", "Si", "Ge", "Ge", "Ge", "Si", "Ge", "Ge", "Ge", "Ge", "Ge", "Ge", "Ge", "Ge", "Ge", "Si", "Si", "Ge", "Ge", "Ge", "Ge", "Ge", "Ge", "Si", "Ge", "Ge", "Ge", "Si"], "positions_A": [[-0.023, 0.027, 0.99], [0.013, 1.394, 2.929], [1.951, 2.751, 2.956], [1.969, 4.163, 1.016], [-0.027, 0.033, 4.926], [-0.011, 1.373, 6.929], [1.948, 2.754, 6.901], [1.96, 4.162, 4.898], [-0.028, 5.595, 1.017], [-0.012, 7.01, 2.956], [1.949, 8.382, 2.953], [1.941, 9.823, 0.99], [-0.001, 5.618, 4.897], [-0.01, 7.003, 6.9], [1.975, 8.404, 6.904], [1.994, 9.823, 4.925], [3.981, -0.023, 0.994], [3.941, 1.395, 2.979], [5.962, 2.784, 2.93], [5.943, 4.186, 0.991], [3.985, -0.016, 4.92], [3.971, 1.372, 6.878], [5.968, 2.791, 6.929], [5.951, 4.186, 4.925], [3.983, 5.558, 0.99], [3.971, 7.008, 2.949], [5.967, 8.435, 2.958], [5.972, 9.828, 0.994], [3.955, 5.581, 4.925], [3.967, 7.002, 6.909], [5.94, 8.458, 6.9], [5.923, 9.829, 4.92]]}}, "second_layer": {"material": "Si", "cell": "four atoms", "unstrained_a_by_Vegards_law_A": 5.432, "mean_strain_in_plane_percent": 3.02, "strain_along_growth_axis_percent": -1.27, "mean_tensile_stress_in_plane_GPa": 6.3, "mean_bond_lengths_A": {"Si–Si": 2.39}, "band_gap_eV": {"HSE06": 0.91, "HSE06 with spin–orbit coupling": 0.909}, "HSE06_valleys_above_conduction_edge_eV": {"Δ": [-0.0, -0.0, 0.07], "X": [0.16, 0.16, 0.03], "L": [0.67, 0.67, 1.06, 1.06], "Γ": [1.86]}, "r2SCAN_splitting_of_top_two_valence_bands_eV": 0.353, "structure_before_relaxing": {"cell_A": [[3.957, 0.0, 0.0], [0.0, 5.596, 0.0], [0.0, 0.0, 3.773]], "symbols": ["Si", "Si", "Si", "Si"], "positions_A": [[0.0, 0.0, 0.943], [0.0, 1.399, 2.83], [1.978, 2.798, 2.83], [1.978, 4.197, 0.943]]}, "structure_after_relaxing": {"cell_A": [[3.957, 0.0, 0.0], [0.0, 5.596, 0.0], [0.0, 0.0, 3.792]], "symbols": ["Si", "Si", "Si", "Si"], "positions_A": [[0.0, -0.013, 0.948], [-0.0, 1.412, 2.844], [1.978, 2.785, 2.844], [1.978, 4.21, 0.948]]}}, "superlattice_before_relaxing": {"cell_A": [[7.914, 0.0, 0.0], [0.0, 11.192, 0.0], [0.0, 0.0, 30.942]], "symbols": ["Si", "Si", "Si", "Ge", "Ge", "Si", "Ge", "Ge", "Ge", "Si", "Ge", "Ge", "Ge", "Ge", "Ge", "Ge", "Ge", "Ge", "Ge", "Si", "Si", "Ge", "Ge", "Ge", "Ge", "Ge", "Ge", "Si", "Ge", "Ge", "Ge", "Si", "Si", "Si", "Si", "Ge", "Ge", "Si", "Ge", "Ge", "Ge", "Si", "Ge", "Ge", "Ge", "Ge", "Ge", "Ge", "Ge", "Ge", "Ge", "Si", "Si", "Ge", "Ge", "Ge", "Ge", "Ge", "Ge", "Si", "Ge", "Ge", "Ge", "Si", "Si", "Si", "Si", "Si", "Si", "Si", "Si", "Si", "Si", "Si", "Si", "Si", "Si", "Si", "Si", "Si", "Si", "Si", "Si", "Si", "Si", "Si", "Si", "Si", "Si", "Si", "Si", "Si", "Si", "Si", "Si", "Si", "Si", "Si", "Si", "Si", "Si", "Si", "Si", "Si", "Si", "Si", "Si", "Si", "Si", "Si", "Si", "Si", "Si", "Si", "Si", "Si", "Si", "Si", "Si", "Si", "Si", "Si", "Si", "Si", "Si", "Si", "Si", "Si"], "positions_A": [[7.891, 0.027, 0.99], [0.013, 1.394, 2.929], [1.951, 2.751, 2.956], [1.969, 4.163, 1.016], [7.887, 0.033, 4.926], [7.903, 1.373, 6.929], [1.948, 2.754, 6.901], [1.96, 4.162, 4.898], [7.886, 5.595, 1.017], [7.902, 7.01, 2.956], [1.949, 8.382, 2.953], [1.941, 9.823, 0.99], [7.913, 5.618, 4.897], [7.904, 7.003, 6.9], [1.975, 8.404, 6.904], [1.994, 9.823, 4.925], [3.981, 11.169, 0.994], [3.941, 1.395, 2.979], [5.962, 2.784, 2.93], [5.943, 4.186, 0.991], [3.985, 11.176, 4.92], [3.971, 1.372, 6.878], [5.968, 2.791, 6.929], [5.951, 4.186, 4.925], [3.983, 5.558, 0.99], [3.971, 7.008, 2.949], [5.967, 8.435, 2.958], [5.972, 9.828, 0.994], [3.955, 5.581, 4.925], [3.967, 7.002, 6.909], [5.94, 8.458, 6.9], [5.923, 9.829, 4.92], [7.891, 0.027, 8.876], [0.013, 1.394, 10.816], [1.951, 2.751, 10.842], [1.969, 4.163, 8.902], [7.887, 0.033, 12.812], [7.903, 1.373, 14.816], [1.948, 2.754, 14.787], [1.96, 4.162, 12.784], [7.886, 5.595, 8.903], [7.902, 7.01, 10.843], [1.949, 8.382, 10.839], [1.941, 9.823, 8.876], [7.913, 5.618, 12.783], [7.904, 7.003, 14.787], [1.975, 8.404, 14.791], [1.994, 9.823, 12.811], [3.981, 11.169, 8.881], [3.941, 1.395, 10.866], [5.962, 2.784, 10.817], [5.943, 4.186, 8.878], [3.985, 11.176, 12.806], [3.971, 1.372, 14.765], [5.968, 2.791, 14.815], [5.951, 4.186, 12.811], [3.983, 5.558, 8.877], [3.971, 7.008, 10.835], [5.967, 8.435, 10.844], [5.972, 9.828, 8.88], [3.955, 5.581, 12.811], [3.967, 7.002, 14.795], [5.94, 8.458, 14.786], [5.923, 9.829, 12.806], [0.0, 11.179, 16.721], [0.0, 1.412, 18.617], [1.978, 2.785, 18.617], [1.978, 4.21, 16.721], [0.0, 11.179, 20.513], [0.0, 1.412, 22.409], [1.978, 2.785, 22.409], [1.978, 4.21, 20.513], [0.0, 11.179, 24.305], [0.0, 1.412, 26.202], [1.978, 2.785, 26.202], [1.978, 4.21, 24.305], [0.0, 11.179, 28.098], [0.0, 1.412, 29.994], [1.978, 2.785, 29.994], [1.978, 4.21, 28.098], [0.0, 5.583, 16.721], [0.0, 7.008, 18.617], [1.978, 8.381, 18.617], [1.978, 9.806, 16.721], [0.0, 5.583, 20.513], [0.0, 7.008, 22.409], [1.978, 8.381, 22.409], [1.978, 9.806, 20.513], [0.0, 5.583, 24.305], [0.0, 7.008, 26.202], [1.978, 8.381, 26.202], [1.978, 9.806, 24.305], [0.0, 5.583, 28.098], [0.0, 7.008, 29.994], [1.978, 8.381, 29.994], [1.978, 9.806, 28.098], [3.957, 11.179, 16.721], [3.957, 1.412, 18.617], [5.935, 2.785, 18.617], [5.935, 4.21, 16.721], [3.957, 11.179, 20.513], [3.957, 1.412, 22.409], [5.935, 2.785, 22.409], [5.935, 4.21, 20.513], [3.957, 11.179, 24.305], [3.957, 1.412, 26.202], [5.935, 2.785, 26.202], [5.935, 4.21, 24.305], [3.957, 11.179, 28.098], [3.957, 1.412, 29.994], [5.935, 2.785, 29.994], [5.935, 4.21, 28.098], [3.957, 5.583, 16.721], [3.957, 7.008, 18.617], [5.935, 8.381, 18.617], [5.935, 9.806, 16.721], [3.957, 5.583, 20.513], [3.957, 7.008, 22.409], [5.935, 8.381, 22.409], [5.935, 9.806, 20.513], [3.957, 5.583, 24.305], [3.957, 7.008, 26.202], [5.935, 8.381, 26.202], [5.935, 9.806, 24.305], [3.957, 5.583, 28.098], [3.957, 7.008, 29.994], [5.935, 8.381, 29.994], [5.935, 9.806, 28.098]]}, "superlattice_after_relaxing": {"cell_A": [[7.914, 0.0, 0.0], [0.0, 11.192, 0.0], [0.0, 0.0, 30.942]], "symbols": ["Si", "Si", "Si", "Ge", "Ge", "Si", "Ge", "Ge", "Ge", "Si", "Ge", "Ge", "Ge", "Ge", "Ge", "Ge", "Ge", "Ge", "Ge", "Si", "Si", "Ge", "Ge", "Ge", "Ge", "Ge", "Ge", "Si", "Ge", "Ge", "Ge", "Si", "Si", "Si", "Si", "Ge", "Ge", "Si", "Ge", "Ge", "Ge", "Si", "Ge", "Ge", "Ge", "Ge", "Ge", "Ge", "Ge", "Ge", "Ge", "Si", "Si", "Ge", "Ge", "Ge", "Ge", "Ge", "Ge", "Si", "Ge", "Ge", "Ge", "Si", "Si", "Si", "Si", "Si", "Si", "Si", "Si", "Si", "Si", "Si", "Si", "Si", "Si", "Si", "Si", "Si", "Si", "Si", "Si", "Si", "Si", "Si", "Si", "Si", "Si", "Si", "Si", "Si", "Si", "Si", "Si", "Si", "Si", "Si", "Si", "Si", "Si", "Si", "Si", "Si", "Si", "Si", "Si", "Si", "Si", "Si", "Si", "Si", "Si", "Si", "Si", "Si", "Si", "Si", "Si", "Si", "Si", "Si", "Si", "Si", "Si", "Si", "Si", "Si"], "positions_A": [[7.893, 0.02, 0.978], [0.013, 1.384, 2.919], [1.951, 2.748, 2.94], [1.97, 4.154, 0.991], [7.886, 0.033, 4.92], [7.902, 1.37, 6.923], [1.947, 2.753, 6.895], [1.959, 4.156, 4.886], [7.887, 5.608, 0.982], [7.901, 7.007, 2.939], [1.951, 8.384, 2.932], [1.943, 9.798, 0.939], [7.913, 5.617, 4.883], [7.904, 6.998, 6.893], [1.975, 8.401, 6.897], [1.994, 9.82, 4.912], [3.981, 11.181, 0.95], [3.942, 1.383, 2.961], [5.963, 2.785, 2.904], [5.942, 4.179, 0.949], [3.986, 11.175, 4.91], [3.971, 1.369, 6.872], [5.969, 2.79, 6.918], [5.953, 4.18, 4.907], [3.982, 5.576, 0.951], [3.972, 7.003, 2.933], [5.966, 8.439, 2.947], [5.971, 9.807, 0.962], [3.956, 5.577, 4.911], [3.967, 6.996, 6.901], [5.94, 8.455, 6.893], [5.923, 9.826, 4.913], [7.891, 0.024, 8.869], [0.012, 1.389, 10.807], [1.949, 2.746, 10.838], [1.969, 4.16, 8.899], [7.889, 0.038, 12.808], [7.911, 1.376, 14.812], [1.954, 2.781, 14.811], [1.959, 4.155, 12.781], [7.885, 5.594, 8.901], [7.9, 7.006, 10.844], [1.948, 8.38, 10.844], [1.941, 9.818, 8.874], [7.916, 5.622, 12.792], [7.911, 6.994, 14.813], [1.982, 8.423, 14.829], [1.993, 9.816, 12.822], [3.982, 11.167, 8.878], [3.942, 1.391, 10.868], [5.964, 2.784, 10.813], [5.944, 4.183, 8.871], [3.982, 11.176, 12.814], [3.962, 1.351, 14.792], [5.962, 2.787, 14.825], [5.952, 4.18, 12.815], [3.984, 5.557, 8.874], [3.972, 7.006, 10.837], [5.969, 8.437, 10.84], [5.973, 9.825, 8.874], [3.953, 5.578, 12.814], [3.959, 6.98, 14.816], [5.931, 8.445, 14.78], [5.924, 9.825, 12.806], [-0.001, 11.184, 16.732], [0.0, 1.421, 18.624], [1.978, 2.787, 18.631], [1.977, 4.218, 16.747], [0.0, 11.18, 20.516], [-0.001, 1.414, 22.414], [1.978, 2.787, 22.416], [1.979, 4.214, 20.524], [-0.0, 11.183, 24.313], [0.0, 1.416, 26.211], [1.979, 2.79, 26.207], [1.978, 4.212, 24.31], [-0.002, 11.175, 28.103], [-0.007, 1.409, 29.997], [1.972, 2.761, 29.974], [1.978, 4.215, 28.104], [-0.003, 5.571, 16.754], [0.001, 7.011, 18.632], [1.976, 8.379, 18.636], [1.977, 9.83, 16.77], [-0.0, 5.585, 20.525], [-0.0, 7.012, 22.417], [1.978, 8.384, 22.418], [1.978, 9.808, 20.525], [-0.0, 5.586, 24.31], [0.001, 7.011, 26.203], [1.979, 8.384, 26.199], [1.978, 9.81, 24.309], [-0.003, 5.581, 28.093], [-0.006, 7.019, 29.969], [1.972, 8.363, 29.959], [1.979, 9.811, 28.09], [3.958, 11.167, 16.763], [3.957, 1.422, 18.632], [5.936, 2.785, 18.639], [5.937, 4.218, 16.761], [3.956, 11.181, 20.52], [3.957, 1.414, 22.415], [5.935, 2.787, 22.418], [5.935, 4.215, 20.527], [3.957, 11.182, 24.309], [3.956, 1.415, 26.202], [5.935, 2.787, 26.206], [5.936, 4.212, 24.312], [3.959, 11.181, 28.093], [3.964, 1.432, 29.968], [5.942, 2.789, 29.983], [5.936, 4.217, 28.095], [3.959, 5.565, 16.758], [3.956, 7.012, 18.63], [5.938, 8.377, 18.625], [5.937, 9.826, 16.752], [3.957, 5.587, 20.524], [3.957, 7.012, 22.417], [5.936, 8.385, 22.417], [5.935, 9.807, 20.518], [3.957, 5.584, 24.309], [3.956, 7.009, 26.201], [5.935, 8.381, 26.207], [5.935, 9.809, 24.313], [3.959, 5.587, 28.097], [3.963, 7.029, 29.974], [5.944, 8.393, 29.999], [5.935, 9.811, 28.1]]}, "run_times": ["r²SCAN+rVV10 relaxation of a strained layer in VASP, 2 runs (4 to 32 atoms): 120 to 2,269 s each on 16 vCPUs (AMD EPYC, Intel Xeon).", "r²SCAN and HSE06 levels of a strained layer in VASP, 2 runs (4 to 32 atoms): 34 to 3,342 s each on 16 vCPUs (AMD EPYC, Intel Xeon).", "r²SCAN levels of a strained layer, without and with spin–orbit coupling, in VASP, 2 runs (4 to 32 atoms): 26 to 884 s each on 16 vCPUs (AMD EPYC).", "r²SCAN relaxation of the superlattice in VASP (128 atoms): 1,057 s on 60 vCPUs (AMD EPYC)."]}